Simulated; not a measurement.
{"formula": "CaSn", "space_group": "Cmcm", "property": "Mössbauer parameters", "of": {"nucleus": "119Sn"}, "method": {"name": "r²SCAN", "program": "dft", "known_error": "In our tests its isomer shifts missed 27 measured ones by 0.12 mm/s on average, and its splittings were typically a quarter off, and too large for tin(II)."}, "notes": ["The parameters are for atoms at rest. Velocities are for the γ ray of 23.87 keV. The splitting has the sign of eQVzz, for the excited level's tabulated quadrupole moment Q of −132 mb (Stone, IAEA, INDC(NDS)-0833, 2021).", "The isomer shift is against CaSnO₃ or SnO₂, from the density at the nucleus by a straight line that is fitted to the measured shifts of 27 sites. How well it ranks similar crystals hasn't been tested.", "Spin–orbit coupling is left out, which can move the gradients at and beside Sn. In our tests it moved some heavy elements' by next to nothing, and Bi's in Bi₂Se₃ by over half.", "The remaining notes are on the crystal's structure and ground state.", "A crystal with this formula and space group has been made, but this one began from another, predicted structure, and needn't have the same arrangement of atoms."], "caution": "The crystal's structure or ground state is in some doubt; see the notes after the results.", "values": {"sites": {"Sn": {"isomer_shift_mm_per_s": 2.0, "quadrupole_splitting_mm_per_s": 1.51, "Vzz_1e21_V_per_m2": -17.2, "asymmetry": 0.59, "Vzz_axis": "along a"}}}, "structure": {"cell": {"a": 4.823, "b": 14.325, "c": 7.018}, "sites": [["Ca", "4c", 0, 0.0403, 0.25], ["Ca", "4c", 0, 0.7777, 0.25], ["Sn", "8f", 0, 0.3978, 0.0425]], "relaxed_in": "r²SCAN", "starting_structure": "a calculated one from the Alexandria database"}, "ground_state": {"method": "r²SCAN", "program": "dft", "energy_above_hull_meV_per_atom": 10, "magnetic_order": "none"}, "notes_on_the_results": {"notes": ["By Löwdin's projections, Sn's valence shell holds 1.44 s and 3.17 p electrons, of which the p orbital along the axis of Vzz holds 1.27 electrons, and the two across it 0.95 each on average. These counts move charge from anions to cations, so they compare only between sites with like neighbours, and to about 0.03 electron. In our tests such counts followed large changes of a gradient, but not always those of about 10%. In a few test crystals an s electron was worth about +3.6 mm/s of shift, and a p electron −0.4.", "The remaining notes are on the crystal's structure and ground state.", "The crystal lies 10 meV per atom above another structure of this formula, one from the Materials Project in space group Cmcm too but with its atoms arranged differently."]}, "run_times": {"this_property": ["r²SCAN single point with electric field gradients, 2 runs (8 atoms): 12 s (900 k-points) and 19 s (1,536 k-points) on 16 vCPUs (AMD EPYC).", "r²SCAN single point (8 atoms, 360 k-points): 30 s on 4 vCPUs (AMD EPYC).", "Together these used 10 vCPU-minutes."]}}